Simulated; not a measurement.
{"formula": "TiCrFeAl", "space_group": "F-43m", "property": "refractive index and optical absorption", "method": {"name": "r²SCAN by independent particles, moved to HSE06's gap, without excitons, local fields, phonons or spin–orbit coupling", "program": "dft", "known_error": "We have no test on magnets, and in our tests on 54 other crystals with direct gaps over 1.2 eV, it missed the refractive index measured below the gap by 3% on average."}, "notes": ["HSE06 can open a false gap in a magnetic chalcogenide, pnictide or intermetallic compound of V, Cr, Fe, Co or Ni that is really a metal, or make a real gap far too wide: in one of our tests three times the measured one.", "The onsets share the error of HSE06's gap. In our tests on 44 magnetic insulators of 3d metals, HSE06 missed the measured gap, mostly an edge of absorption, by 0.7 eV on average, and was usually too wide.", "The remaining notes are on the crystal's structure and ground state.", "r²SCAN puts the magnetic metals Cr, Fe and Co too low in energy beside many of their compounds, so one that has been made can seem unstable, most of all where that element is among its competing phases.", "In an intermetallic compound, boride, carbide or silicide of a transition metal, the gap in r²SCAN can be too wide as well as too narrow.", "r²SCAN can choose the wrong magnetic order, or give one to a crystal that really has none."], "caution": "Some of these results are doubtful; see the notes after them.", "values": {"refractive_index_at_long_wavelengths": 4.33, "electronic_permittivity": 18.8, "refractive_index_at_589_nm": 5.95, "abbe_number": null, "onset_of_direct_absorption_at_1_per_μm_eV": 2.02, "onset_above_band_gap_eV": 0.68, "onset_of_direct_absorption_at_10_per_μm_eV": 2.15, "direct_absorption_at_589_nm_per_μm": 4.5, "efficiency_of_an_ideal_solar_cell_0.5_μm_thick_by_direct_absorption_percent": 13.1}, "structure": {"cell": {"a": 5.968}, "sites": [["Ti", "4a", 0, 0, 0], ["Cr", "4c", 0.25, 0.25, 0.25], ["Fe", "4d", 0.75, 0.75, 0.75], ["Al", "4b", 0.5, 0.5, 0.5]], "relaxed_in": "r²SCAN", "starting_structure": "a calculated one from the Open Quantum Materials Database"}, "ground_state": {"method": "r²SCAN", "program": "dft", "energy_above_hull_meV_per_atom": 4, "magnetic_order": "ferromagnetic"}, "notes_on_the_results": {"notes": ["Every transition is moved up by 1.08 eV, which makes the least direct gap 2.01 eV, as in HSE06. The band gap in HSE06 is 1.33 eV, and without a phonon or the flip of a spin nothing is absorbed between the two.", "The transition across r²SCAN's least direct gap, at Γ, is allowed: its Kane energy 2|p|²/m is 1.37 eV, as a mean over polarisations. Several states lie at each end, and the Kane energy is summed over those at one end.", "Up to 9 eV, the mean ε₂, smoothed by 0.1 eV, has peaks of 38 at 3.0 eV, 26 at 4.3 eV and 7.1 at 6.8 eV.", "Light of 589 nm lies above the direct gap, so the index there is the real part of a complex one, which we haven't tested and which can change fast with the wavelength. The index rises by 1.0634 from 656 to 486 nm, for an Abbe number of 4.7, which doesn't count, since the crystal absorbs at or near those wavelengths.", "Sunlight (AM1.5G) offers 35.2 mA/cm² above the band gap of 1.33 eV, of which a film 500 nm thick on a mirror, with no reflection at its front, absorbs 14.1 by direct transitions. With only the radiative loss of a perfect absorber with that gap, a film's efficiency would be 13.1%. That is as uncertain as the absorption near the edge.", "The shift exceeds the gap that it corrects, so the strength of the absorption near the edge is uncertain. Where that absorption is strong, the index is uncertain too, even at long wavelengths. In a magnet one shift for all transitions is crude, and those within an ion's own shell, which colour many such crystals, are missing."]}, "run_times": {"this_property": ["HSE06 single point with band energies (4 atoms, 5×5×5 k-mesh, bands at 6 k-points, spin-polarised): 18 s on 16 vCPUs (AMD EPYC).", "r²SCAN single point with independent-particle optics (4 atoms, 9×9×9 k-mesh, 52 bands, k·p interpolation between the k-points, spin-polarised): 18 s on 4 vCPUs (AMD EPYC).", "r²SCAN single point with independent-particle optics (4 atoms, 9×9×9 k-mesh, 1 k-point for the optics, 21 empty bands, spin-polarised): 12 s on 4 vCPUs (AMD EPYC).", "Together these used 6.8 vCPU-minutes."]}}